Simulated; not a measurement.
{"formula": "Ti2Ni2Cu2InAl", "space_group": "P-4m2", "property": "optical response and colour of a metal", "method": {"name": "r²SCAN", "program": "dft", "known_error": "In our tests on 21 metals, its reflectance near 633 nm missed the measured one by 4 percentage points in the median, but by 19 to 28 in copper, TiN and AuAl₂, and in an earlier test by 38 in VN."}, "notes": ["The spectrum is that of independent particles, without local fields or spin–orbit coupling. The free electrons' damping isn't calculated, but taken as 0.1 eV. The transitions between bands are smeared by 0.1 eV, and their lifetimes, which would smooth peaks and dips, are left out.", "A reflectance is a flat surface's at normal incidence, and the colour is that of its mirror reflection in daylight. They and ε are means over polarisations. The film is free-standing and has that mean ε, and the sunlight is AM1.5G. The sphere is far smaller than the wavelength, and a value for a range is a mean over photon energy. The dip is the lowest clear local minimum from 390 to 750 nm, and its place is only rough.", "r²SCAN puts the filled d bands of Cu too high, so any transitions from them begin too low, in a true metal by some tenths of an eV.", "The lowest plasmon is taken as the first energy at which ε₁ rises through zero with an ε₂ under 2, or under 5 if that zero is sharp. The strongest peak of energy loss can lie far higher. Over 8 eV ε₁ often grazes zero, so the plasmon can be many eV wide, and another zero could have counted. Its energy hasn't been tested against measurement."], "structure": {"cell": {"a": 4.237, "c": 6.076}, "sites": [["Ti", "1a", 0, 0, 0], ["Ti", "1c", 0.5, 0.5, 0.5], ["Ni", "2g", 0, 0.5, 0.2702], ["Cu", "2g", 0, 0.5, 0.731], ["In", "1b", 0.5, 0.5, 0], ["Al", "1d", 0, 0, 0.5]], "relaxed_in": "r²SCAN", "starting_structure": "a calculated one from the Open Quantum Materials Database"}, "values": {"unscreened_plasma_energy_of_free_electrons_eV": 3.11, "least_unscreened_plasma_energy_over_polarisations_eV": 2.99, "polarisation_of_plasmon_and_onset": "none, as they are those of the mean ε", "lowest_plasmon_eV": 14.61, "interband_onset_eV": null, "reflectance_percent": {"450 nm": 42, "550 nm": 44, "633 nm": 43, "650 nm": 43}, "permittivity_at_633_nm": {"ε1": 6.3, "ε2": 14}, "dip_in_reflectance": {"wavelength_nm": 440, "reflectance_percent": 42}, "interband_ε2": {"0.5 eV": 23, "0.75 eV": 38, "1 eV": 45, "1.25 eV": 29, "1.5 eV": 18, "2 eV": 14, "3 eV": 14, "5 eV": 11}, "colour_CIELAB": {"L*": 72, "a*": -2, "b*": 1, "C*": 3}, "sunlight_absorbed_by_an_opaque_piece_percent": 49, "daylight_through_a_10_nm_film_percent": 28, "width_of_hyperbolic_range_eV": 0.0, "absorption_of_a_small_sphere_in_water_um2_per_um3": {"400 to 700 nm": 12, "700 to 1350 nm": 6.2}, "mean_interband_ε2_from_800_to_2500_nm": 33}, "ground_state": {"method": "r²SCAN", "program": "dft", "energy_above_hull_meV_per_atom": 6, "magnetic_order": "none"}, "notes_on_the_results": {"notes": ["The free electrons' plasma energy is 3.11 eV (3.2 across c and 3.0 along c). The mean ε₁ first rises through zero at 0.44 eV, but with an ε₂ of 29 that is too damped to count as a plasmon. The lowest zero that is sharp, or has little loss, is the plasmon at 14.61 eV.", "Up to 8 eV, the mean ε₂ of the transitions between bands has local peaks of 47 at 0.9 eV and 21 at 3.5 eV. It is already over 1 at 0.3 eV, the lowest energy that is looked at, so no onset is given. A clear window, in which it stays under 1 just above the plasmon, is looked for only where the plasmon lies under 5 eV.", "The absorption of a small sphere of it in water has no strong, clear peak between 0.5 and 5 eV, but rises to 48 μm² per μm³ by 5 eV. The sphere's plasmon needs ε₁ near −3.5 and a small ε₂.", "From 1.07 eV to 1.13 eV, ε₁ is negative for one polarisation and positive for another, and that is the widest of several such stretches. But to count as hyperbolic it has to be larger in size than ε₂ in both, and no such range is 0.05 eV wide. Within that stretch it comes nearest at 1.10 eV, where ε is −1.8 + 39i across c and 1.7 + 39i along c."]}, "run_times": {"this_property": ["r²SCAN single point with independent-particle optics (8 atoms, 500 k-points, 114 bands, k·p interpolation between the k-points): 85 s on 4 vCPUs (AMD EPYC)."]}}